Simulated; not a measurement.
{"formula": "C5H4CuN2O4", "space_group": "P2_1/c", "property": "electric field gradients and quadrupole couplings", "method": {"name": "r²SCAN+rVV10", "program": "dft", "known_error": "In our tests on 74 crystals, none a known magnet or with a U, 83 quadrupole couplings lay typically 10% from the measured ones, but small ones can be far off, and in four salts with nearly degenerate d orbitals Fe's Mössbauer splittings were mostly 1.6 to 3 times too large."}, "notes": ["The gradients are for atoms at rest. Vzz is the tensor's principal value of largest size. A coupling is the size of eQVzz/h, for the isotope's tabulated quadrupole moment Q (Stone, IAEA, INDC(NDS)-0833, 2021). A site's number counts its element's sites in the structure's order.", "The gradients are those of the magnetic state, whose order, uneven filling of the orbitals or slight distortion can give a site a gradient or an asymmetry that the structure's symmetry forbids. Where it makes a site's atoms differ, the largest is given. An NQR line leaves out the hyperfine field of that order, which would split it.", "Our tests had no ²H, and no ¹⁴N in a molecule. Where water or a CH₃, NH₃ or NH₄ group turns, a measured coupling is an average, and can be far smaller.", "The remaining notes are on the crystal's structure and ground state.", "r²SCAN binds monovalent Cu in oxides too weakly against divalent Cu and the metal, by about 0.1 eV for each Cu atom in our test against measurement. So it makes Cu₂O unstable against CuO and Cu, though the real one is stable.", "Without a U, the gap in r²SCAN+rVV10 of a compound with moments on an open d shell can be several times too narrow.", "r²SCAN+rVV10 can choose the wrong magnetic order, or give one to a crystal that really has none."], "caution": "Some of these results are doubtful; see the notes after them.", "values": {"sites": {"Cu": {"Vzz_1e21_V_per_m2": -16.0, "asymmetry": 0.07, "Vzz_axis": "at 89° to its shortest bond (to N)", "isotope": "63Cu", "quadrupole_coupling_size_MHz": 85.4, "highest_NQR_line_MHz": 42.7}, "C1": {"Vzz_1e21_V_per_m2": 3.53, "asymmetry": 0.32}, "C2": {"Vzz_1e21_V_per_m2": 3.76, "asymmetry": 0.37}, "C3": {"Vzz_1e21_V_per_m2": -2.12, "asymmetry": 0.14}, "C4": {"Vzz_1e21_V_per_m2": -2.53, "asymmetry": 0.41}, "C5": {"Vzz_1e21_V_per_m2": -1.93, "asymmetry": 0.03}, "O1": {"Vzz_1e21_V_per_m2": 9.48, "asymmetry": 0.96, "isotope": "17O", "quadrupole_coupling_size_MHz": 5.87, "highest_NQR_line_MHz": 1.56}, "O2": {"Vzz_1e21_V_per_m2": -12.5, "asymmetry": 0.39, "isotope": "17O", "quadrupole_coupling_size_MHz": 7.73, "highest_NQR_line_MHz": 2.25}, "O3": {"Vzz_1e21_V_per_m2": 9.26, "asymmetry": 0.82, "isotope": "17O", "quadrupole_coupling_size_MHz": 5.73, "highest_NQR_line_MHz": 1.56}, "O4": {"Vzz_1e21_V_per_m2": -9.18, "asymmetry": 0.93, "isotope": "17O", "quadrupole_coupling_size_MHz": 5.68, "highest_NQR_line_MHz": 1.52}, "N1": {"Vzz_1e21_V_per_m2": -4.18, "asymmetry": 0.64, "isotope": "14N", "quadrupole_coupling_size_MHz": 2.06, "highest_NQR_line_MHz": 1.88}, "N2": {"Vzz_1e21_V_per_m2": -3.46, "asymmetry": 0.63, "isotope": "14N", "quadrupole_coupling_size_MHz": 1.71, "highest_NQR_line_MHz": 1.55}, "H1": {"Vzz_1e21_V_per_m2": 2.86, "asymmetry": 0.15, "isotope": "2H", "quadrupole_coupling_size_MHz": 0.198, "highest_NQR_line_MHz": 0.156}, "H2": {"Vzz_1e21_V_per_m2": 3.0, "asymmetry": 0.09, "isotope": "2H", "quadrupole_coupling_size_MHz": 0.207, "highest_NQR_line_MHz": 0.16}, "H3": {"Vzz_1e21_V_per_m2": 2.9, "asymmetry": 0.11, "isotope": "2H", "quadrupole_coupling_size_MHz": 0.2, "highest_NQR_line_MHz": 0.156}, "H4": {"Vzz_1e21_V_per_m2": 2.94, "asymmetry": 0.09, "isotope": "2H", "quadrupole_coupling_size_MHz": 0.203, "highest_NQR_line_MHz": 0.157}}}, "structure": {"cell": {"a": 8.263, "b": 9.221, "c": 8.331, "beta": 92.48}, "sites": [["Cu", "4e", 0.1272, 0.239, 0.3967], ["C", "4e", 0.0194, 0.014, 0.0914], ["C", "4e", 0.0845, 0.5323, 0.0115], ["C", "4e", 0.4007, 0.0661, 0.8092], ["C", "4e", 0.4338, 0.5643, 0.6831], ["C", "4e", 0.4797, 0.232, 0.4207], ["O", "4e", 0.0251, 0.0826, 0.8115], ["O", "4e", 0.0915, 0.1279, 0.13], ["O", "4e", 0.0923, 0.6599, 0.0652], ["O", "4e", 0.2024, 0.0449, 0.4768], ["N", "4e", 0.3481, 0.1945, 0.8734], ["N", "4e", 0.3869, 0.6928, 0.6125], ["H", "4e", 0.2716, 0.7322, 0.593], ["H", "4e", 0.3165, 0.5139, 0.2623], ["H", "4e", 0.347, 0.4849, 0.7189], ["H", "4e", 0.4812, 0.1275, 0.4781]], "relaxed_in": "r²SCAN+rVV10", "starting_structure": "a measured one from the Crystallography Open Database"}, "ground_state": {"method": "r²SCAN+rVV10", "program": "dft", "energy_above_hull_meV_per_atom": 166, "magnetic_order": "antiferromagnetic"}, "notes_on_the_results": {"notes": ["Among the atoms of Cu, Vzz lies along 2 different directions.", "By Löwdin's projections, Cu's d orbitals hold 9.28 electrons, and dxy + dx²−y² − (dxz + dyz)/2 − dz² is −0.63, with z along the axis of Vzz. These counts move charge from anions to cations, so they compare only between sites with like neighbours, and to about 0.03 electron. A positive imbalance makes Vzz more positive, but uneven p orbitals, which aren't counted, often outweigh it.", "Where the asymmetry is near 1, Vzz's sign and axis say little."]}, "run_times": {"this_property": ["r²SCAN+rVV10 single point with electric field gradients (128 atoms, 36 k-points, spin-polarised): 5.6 min on 16 vCPUs (AMD EPYC).", "r²SCAN+rVV10 single point (128 atoms, 36 k-points, spin-polarised): 8.5 min on 16 vCPUs (AMD EPYC).", "Together these used 3.8 vCPU-hours."]}}